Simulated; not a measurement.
{"formula": "BaYMnSe4", "space_group": "P-1", "property": "effective masses", "method": {"name": "r²SCAN+rVV10 without spin–orbit coupling or phonons, as the bare bands' conductivity masses, averaged over each edge's carriers at 300 K", "program": "The DFT code and BoltzTraP2 26.3.1", "known_error": "We have no test on magnets, whose masses depend strongly on the functional."}, "notes": ["A carrier's mass is the harmonic mean over directions.", "The distance to the next band is the least at one k-point, among the states within 0.1 eV of the edge.", "The moments are held in their order, which a real crystal may have lost at 300 K. Another order, even of nearly the same energy, can halve or double a heavy mass.", "The remaining notes are on the crystal's structure and ground state.", "Without a U, the gap in r²SCAN+rVV10 of a compound with moments on an open d shell can be several times too narrow.", "r²SCAN+rVV10 can choose the wrong magnetic order, or give one to a crystal that really has none."], "structure": {"cell": {"a": 6.173, "b": 7.076, "c": 8.938, "alpha": 107.71, "beta": 90.03, "gamma": 91.77}, "sites": [["Ba", "2i", 0.2494, 0.2446, 0.4418], ["Y", "2i", 0.2299, 0.2415, 0.9378], ["Mn", "2i", 0.2611, 0.744, 0.8227], ["Se", "2i", 0.0126, 0.521, 0.2226], ["Se", "2i", 0.243, 0.9414, 0.0953], ["Se", "2i", 0.2523, 0.9326, 0.6363], ["Se", "2i", 0.4869, 0.5215, 0.2168]], "relaxed_in": "r²SCAN+rVV10", "starting_structure": "a calculated one from the Alexandria database"}, "values": {"electron_mass_mₑ": 0.33, "electron_masses_by_direction_mₑ": {"along a": 0.11, "at 4° from b": 6.4, "at 3° from the normal to the ab plane": 43}, "electron_density_of_states_mass_mₑ": 2.2, "effective_density_of_conduction_states_at_300_K_per_cm3": 8.4e+19, "distance_to_the_next_conduction_band_of_its_spin_eV": 0.0, "hole_mass_mₑ": 0.61, "hole_masses_by_direction_mₑ": {"along a": 0.21, "at 21° from [011]": 6.2, "at 8° from [01−1]": 12}, "hole_density_of_states_mass_mₑ": 3.4, "effective_density_of_valence_states_at_300_K_per_cm3": 1.6e+20, "distance_to_the_next_valence_band_of_its_spin_eV": 0.06}, "ground_state": {"method": "r²SCAN+rVV10", "program": "dft", "energy_above_hull_meV_per_atom": 89, "magnetic_order": "antiferromagnetic"}, "notes_on_the_results": {"notes": ["The magnetic cell is twice as large as the crystal's primitive cell. That folds the bands, so the next band can be the same one, brought from another wavevector.", "The remaining notes are on the crystal's structure and ground state.", "The crystal's relaxation began in space group P2_1/m with 14 atoms in the primitive cell, and didn't keep that symmetry."]}, "run_times": {"this_property": ["r²SCAN+rVV10 single point with band energies, 7 runs (28 atoms, 60 k-points, spin-polarised): from 36 s (bands at 2 k-points) to 7.4 min (bands at 320 k-points) on 16 vCPUs (AMD EPYC), summing to 27 min.", "BoltzTraP2, band interpolation and Boltzmann transport (28 atoms, 16 bands, 814 irreducible k-points): 26 s on 4 vCPUs (AMD EPYC).", "Together these used 7.1 vCPU-hours."]}}